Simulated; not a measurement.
{"formula": "CsRbPtSe2", "space_group": "Imm2", "property": "refractive index and optical absorption", "method": {"name": "r²SCAN+rVV10 by independent particles, moved to HSE06's gap, without excitons, local fields, phonons or spin–orbit coupling", "program": "dft", "known_error": "In our tests on 54 crystals with direct gaps over 1.2 eV, it missed the refractive index measured below the gap by 3% on average, while Abbe numbers were about a quarter too high, and absorption near the edge was often only half the measured."}, "notes": ["If p, d or f levels of Pt form a band edge, spin–orbit coupling mixes them, which can brighten a weak or forbidden transition, though not one that parity forbids, and can shrink the spread between polarisations.", "The onsets share the error of HSE06's gap. In our tests on nine compounds of Pd, Pt or Ir without moments, none an oxide, fluoride or chloride, HSE06 missed the measured gap by 0.3 eV on average, either way.", "Coordinates of k are in the reciprocal axes of the conventional cell.", "The remaining notes are on the crystal's structure and ground state.", "The gap in r²SCAN+rVV10 is typically 20 to 30% too narrow, by our tests."], "values": {"refractive_index_at_long_wavelengths": 2.37, "electronic_permittivity": 5.61, "refractive_index_at_589_nm": 2.56, "refractive_index_at_589_nm_by_polarisation": {"along a": 2.95, "along b": 2.53, "along c": 2.14}, "birefringence_at_long_wavelengths": 0.598, "birefringence_at_589_nm": 0.81, "abbe_number": null, "onset_of_direct_absorption_at_1_per_μm_eV": 2.72, "onset_above_band_gap_eV": 0.69, "onset_of_direct_absorption_at_10_per_μm_eV": 3.2, "direct_absorption_at_589_nm_per_μm": 0, "efficiency_of_an_ideal_solar_cell_0.5_μm_thick_by_direct_absorption_percent": 6.1}, "structure": {"cell": {"a": 3.804, "b": 7.688, "c": 10.349}, "sites": [["Cs", "2a", 0, 0, 0], ["Rb", "2a", 0, 0, 0.3925], ["Pt", "2b", 0, 0.5, 0.1935], ["Se", "4d", 0, 0.21, 0.6934]], "relaxed_in": "r²SCAN+rVV10", "starting_structure": "a calculated one from the Open Quantum Materials Database"}, "ground_state": {"method": "r²SCAN+rVV10", "program": "dft", "energy_above_hull_meV_per_atom": 8, "magnetic_order": "none"}, "notes_on_the_results": {"notes": ["Every transition is moved up by 0.79 eV, which makes the least direct gap 2.63 eV, as in HSE06. The band gap in HSE06 is 2.02 eV, and without phonons nothing is absorbed between the two.", "The transition across r²SCAN+rVV10's least direct gap, at the zone-boundary point k = (0.5, 0.5, 0.5), is weak: its Kane energy 2|p|²/m is 0.03 eV, as a mean over polarisations (0.10 along a, 0.01 along b and 0.00 along c). The first transition at that point whose mean Kane energy is 1 eV or more lies 1.45 eV higher.", "Some polarisation reaches 1 per μm at 2.68 eV, and at 2.80 eV all of them do, a spread of 0.11 eV. By axis, it is first reached at 2.68 eV along a, 2.72 eV along b and 2.80 eV along c.", "Up to 10 eV, the mean ε₂, smoothed by 0.1 eV, has peaks of 9.7 at 3.8 eV and 7.5 at 6.0 eV.", "The mean index rises by 0.2062 from 656 to 486 nm, for an Abbe number of 7.6, which doesn't count, since the crystal absorbs at or near those wavelengths.", "Sunlight (AM1.5G) offers 14.0 mA/cm² above the band gap of 2.02 eV, of which a film 500 nm thick on a mirror, with no reflection at its front, absorbs 3.9 by direct transitions. With only the radiative loss of a perfect absorber with that gap, a film's efficiency would be 6.1%. With so indirect a gap a real film also absorbs with a phonon's help, as silicon does, and could be far more efficient."]}, "run_times": {"this_property": ["HSE06 single point with band energies (5 atoms, 135 k-points, bands at 8 k-points): 15 s on 16 vCPUs (AMD EPYC).", "r²SCAN+rVV10 single point with independent-particle optics (5 atoms, 135 k-points, 67 bands, k·p interpolation between the k-points): 88 s on 4 vCPUs (Intel Xeon).", "r²SCAN+rVV10 single point with independent-particle optics (5 atoms, 135 k-points, 1 k-point for the optics, 16 empty bands): 30 s on 4 vCPUs (Intel Xeon).", "Together these used 12 vCPU-minutes."]}}